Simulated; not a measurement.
{"formula": "GaAl7N8", "space_group": "Cm", "property": "a dopant's or impurity's charge states, levels and formation energy", "of": {"defect": "Sr on Al's site", "site": ["Al", "2a", 0.5827, 0, 0.666]}, "series": ["Guests on Al's site in GaAl7N8 (Cm)", "Sr on Al's site in different crystals"], "results": {"r²SCAN": {"method": {"name": "r²SCAN supercell at one k-point, searched from several starting structures in PBEsol, corrected for its size, and set against HSE06's band edges, with the energies of the states that are stable or nearly so from a larger supercell of 128 atoms", "program": "VASP 6.6.1 for the supercells and the alignment of the band edges, and our DFT code for the host's permittivities, gap in HSE06 and competing phases, with our own scripts for the search, the relaxations and the size correction", "known_error": "As it's run here, 23 levels of single acceptors were 0.20 eV from measured ones on average, or 48% of their mean depth, and mostly too deep. It gave no value for 1 more, which may be the harder ones. The tests of the method as it's run here weren't blind: the calculation, and our rules for which values count, were refined after results on those cases had been seen, though nothing was fitted to them. With earlier builds and no larger supercell, a blind test missed our pass mark on 15 acceptors, whose depths were 0.20 eV from measured ones on average (75% of the mean depth), and mostly too large. Localised holes have come out as much as 0.8 eV too deep, which for Zn in Ga₂O₃ was 108% of the measured depth. Formation energies were checked only for 8 interstitial 3d metals in Si, and were 0.43 eV (16%) from measured ones on average, and mostly too low.", "formation_energies": "They are VASP's, all lowered by 0.03 eV, which is our DFT code's difference from it on single points at a charge of −1, each with its own elements. That is because VASP's PAW files here are lighter."}, "values": {"host_band_gap_in_HSE06_eV": 5.23, "stable_charges": [0, -1], "further_charges_may_be_stable": true, "transition_levels": [{"charges": "0/-1", "rests_on": "the carrier's orbital in the distorted cell without it, which avoids self-interaction", "above_valence_band_eV": 1.7, "below_conduction_band_eV": 3.53, "kind": "hole localised at the defect"}], "formation_energy_with_fermi_level_at_valence_band_top_eV": {"0": 4.87, "-1": 6.57}, "formation_energy_with_fermi_level_in_mid_gap_eV": 3.95, "growth_for_these_energies": {"favours_the_defect": "most", "chemical_potentials_from_elements_at_0_K_eV": {"Sr": -1.28, "Al": -2.23}, "in_equilibrium_with": ["N₂ gas at 1000 K and 1 bar", "solid SrGa₄ from the Materials Project", "solid GaN from the Materials Project", "solid AlN from the Materials Project"]}, "unpaired_electrons": {"0": 1, "-1": 0}, "capture_of_a_carrier": {"charge_before": 0, "captures": "electron", "zero_phonon_line_eV": 3.53, "relaxation_energy_eV": 0.73, "mean_phonon_energy_meV": 69, "huang_rhys_factor": 10.5, "classical_barrier_to_nonradiative_capture_eV": 2.68, "emission_peak_if_radiative_eV": 2.8, "emission_width_at_300_K_eV": 0.57}}, "bader_charges": {"method": "Bader's partition of r²SCAN's density in our DFT code, on VASP's structures and spins, in units of e. They are usually much smaller than formal charges.", "by_the_cell's_charge": {"−1": {"guest": 1.39, "atom_that_it_replaces": 2.5, "nearest_neighbours": [{"element": "N", "count": 4, "mean_charge": -2.35, "in_the_perfect_crystal": -2.45}]}}}, "second_code": {"method": "Our DFT code repeated the stable states in r²SCAN as single points on VASP's structures and spins, with its own PAW files and its own energies of the elements. It then searched each for a lower electronic state, with the spin free and the atoms held. The structures, the band edges, any change in a larger supercell and any hydrogen-like estimate are taken from the first calculation, so those aren't checked. For a localised carrier only the closed shell at its structure was repeated, since its energy is taken from that.", "levels_above_valence_band": {"(0/−1)": {"VASP_eV": 1.7, "dft_eV": 1.68, "difference_as_percent_of_the_gap": -0.4}}, "formation_energy_from_the_elements_in_mid_gap": {"VASP_eV": 4.94, "dft_eV": 4.9, "difference_as_percent": -0.7}, "search_by_charge": {"−1": "It found no state more than 0.05 eV lower."}}}, "HSE06": {"method": {"name": "HSE06 supercell at one k-point, with the atoms relaxed from where r²SCAN left them after a search in PBEsol, and corrected for its size, with r²SCAN's changes of energy in a larger supercell of 128 atoms", "program": "Our DFT code, after the semilocal runs in VASP 6.6.1, with our own scripts for the search, the relaxations and the size correction", "known_error": "As it's run here, 22 levels of single acceptors were 0.12 eV from measured ones on average, or 29% of their mean depth. It gave no value for 2 more, which may be the harder ones. The tests of the method as it's run here weren't blind: the calculation, and our rules for which values count, were refined after results on those cases had been seen, though nothing was fitted to them. It usually binds a localised hole less deeply than the study in r²SCAN does."}, "values": {"host_band_gap_eV": 5.23, "stable_charges": [2, 1, 0, -1], "further_charges_may_be_stable": true, "transition_levels": [{"charges": "+2/+1", "above_valence_band_eV": 0.06, "below_conduction_band_eV": 5.17}, {"charges": "+1/0", "above_valence_band_eV": 0.7, "below_conduction_band_eV": 4.53}, {"charges": "0/-1", "above_valence_band_eV": 1.33, "below_conduction_band_eV": 3.9}]}}, "DD-RSH-CAM": {"method": {"name": "DD-RSH-CAM supercell at one k-point, with the atoms relaxed from where r²SCAN left them after a search in PBEsol, and corrected for its size, with r²SCAN's changes of energy in a larger supercell of 128 atoms", "program": "Our DFT code, after the semilocal runs in VASP 6.6.1, with our own scripts for the search, the relaxations and the size correction", "known_error": "As it's run here, 20 levels of single acceptors were 0.53 eV from measured ones on average, or 122% of their mean depth, and mostly too deep. We count that as a miss. It gave no value for 4 more, which may be the harder ones. The tests of the method as it's run here weren't blind: the calculation, and our rules for which values count, were refined after results on those cases had been seen, though nothing was fitted to them. Localised holes have come out over 1 eV too deep, which for Li in MgO is over 150% of the measured depth."}, "values": {"host_band_gap_eV": 5.99, "stable_charges": [2, 1, 0, -1], "further_charges_may_be_stable": true, "transition_levels": [{"charges": "+2/+1", "above_valence_band_eV": 0.68, "below_conduction_band_eV": 5.31}, {"charges": "+1/0", "above_valence_band_eV": 1.35, "below_conduction_band_eV": 4.64}, {"charges": "0/-1", "above_valence_band_eV": 1.98, "below_conduction_band_eV": 4.0}], "capture_of_a_carrier": {"charge_before": 0, "captures": "electron", "zero_phonon_line_eV": 4.0, "relaxation_energy_eV": 0.83, "mean_phonon_energy_meV": 69, "huang_rhys_factor": 12.0, "classical_barrier_to_nonradiative_capture_eV": 3.06, "emission_peak_if_radiative_eV": 3.18, "emission_width_at_300_K_eV": 0.6}}}}, "formation_energy_from_the_elements_in_mid_gap": {"about": "The guest comes from its element at 0 K, and any atom that it replaces returns to its own, so no compound limits their chemical potentials. The Fermi level is in the middle of HSE06's gap, and each method has its own lowest charge there. The elements have r²SCAN's structures and magnetic orders in each method, but for weak moments and moves worth under 0.05 eV, and any change that r²SCAN found in a larger supercell is added in each. Unless it's noted otherwise, the r²SCAN and rev-vdW-DF2 values are VASP's, shifted by our DFT code's difference from it on single points in r²SCAN. The HSE06 value comes from the same code and supercells as its levels, with no dispersion forces. The rev-vdW-DF2 value comes from single points in VASP on r²SCAN's structures and spins, at each charge within 0.5 eV of the lowest in r²SCAN. HSE06's and rev-vdW-DF2's formation energies haven't been checked against measurements.", "r²SCAN": {"program": "VASP, shifted towards our DFT code", "charge": -1, "energy_eV": 4.9}, "HSE06": {"program": "our DFT code", "charge": -1, "energy_eV": 4.89, "by_charge_with_fermi_level_at_valence_band_top_eV": {"+2": 5.42, "+1": 5.48, "0": 6.18, "−1": 7.51}}, "rev-vdW-DF2": {"program": "VASP, shifted towards our DFT code", "charge": -1, "energy_eV": 4.73}, "agreement": {"on_the_sign": "they agree", "spread_eV": 0.17, "spread_as_percent_of_the_mean_size": 4}}, "explaining_quantities": {"about": "These are for the first supercell, and the charges that came out stable, except those whose energy is only an estimate. Each functional relaxes from the last one's structure, and stops once it's predicted to gain under 8 meV more (16 in r²SCAN, after its first step), so distances may be a few hundredths of an Å off its own minimum, or still the last one's. One k-point can split bonds that should be equal, by as much as 6% for a soft centre in a narrow gap, and so a splitting of that size doesn't show a real distortion. A guest's move off its site may be false too. Orbitals are Kohn–Sham ones at the supercell's one k-point, which misses the band edges, and count from that functional's own valence-band top with no correction for the cell's charge, so they aren't transition levels. The nearest atoms needn't all be bonded.", "host_band_edges_on_r²SCAN's_structure_with_the_mean_potentials_aligned": {"r²SCAN": {"valence_band_top_eV": 0.0, "conduction_band_bottom_eV": 4.48}, "HSE06": {"valence_band_top_eV": -0.63, "conduction_band_bottom_eV": 4.59}}, "host_static_permittivity_in_r²SCAN_principal_values": [8.0, 8.0, 9.3], "r²SCAN": {"moments_and_shares": "within VASP's atomic spheres", "nearest_atoms_of_the_replaced_atom_Å": {"N": [1.89, 1.89, 1.89, 1.91]}, "by_charge": {"0": {"nearest_atoms_Å": {"N": [2.28, 2.29, 2.3, 2.36]}, "guest_off_its_site_Å": 0.17, "largest_move_of_a_host_atom_Å": 0.56, "percent_of_the_trapped_carrier_on_the_guest": 16}, "-1": {"nearest_atoms_Å": {"N": [2.31, 2.31, 2.31, 2.36]}, "guest_off_its_site_Å": 0.01, "largest_move_of_a_host_atom_Å": 0.47, "the_cell's_moment_μB": 0, "highest_filled_orbital": {"eV": 0.48, "percent_on_the_guest": 14}, "lowest_empty_orbital": {"eV": 5.41, "percent_on_the_guest": 2}}}}, "HSE06": {"moments_and_shares": "Hirshfeld's and Voronoi's, in our DFT code", "nearest_atoms_of_the_replaced_atom_Å": {"N": [1.89, 1.89, 1.89, 1.91]}, "by_charge": {"+2": {"nearest_atoms_Å": {"N": [2.26, 2.3, 2.31, 2.37]}, "guest_off_its_site_Å": 0.14, "largest_move_of_a_host_atom_Å": 0.5, "the_cell's_moment_μB": 3, "moment_on_the_guest_μB": 0.22, "highest_filled_orbital": {"eV": -0.05, "percent_on_the_guest": 6}, "lowest_empty_orbital": {"eV": 1.33, "percent_on_the_guest": 7}}, "+1": {"nearest_atoms_Å": {"N": [2.28, 2.3, 2.31, 2.35]}, "guest_off_its_site_Å": 0.16, "largest_move_of_a_host_atom_Å": 0.51, "the_cell's_moment_μB": 2, "moment_on_the_guest_μB": 0.16, "highest_filled_orbital": {"eV": 0.11, "percent_on_the_guest": 6}, "lowest_empty_orbital": {"eV": 1.55, "percent_on_the_guest": 8}}, "0": {"nearest_atoms_Å": {"N": [2.29, 2.29, 2.29, 2.35]}, "guest_off_its_site_Å": 0.18, "largest_move_of_a_host_atom_Å": 0.58, "the_cell's_moment_μB": 1, "moment_on_the_guest_μB": 0.08, "highest_filled_orbital": {"eV": 0.26, "percent_on_the_guest": 7}, "lowest_empty_orbital": {"eV": 1.91, "percent_on_the_guest": 8}}, "-1": {"nearest_atoms_Å": {"N": [2.29, 2.3, 2.3, 2.35]}, "guest_off_its_site_Å": 0.01, "largest_move_of_a_host_atom_Å": 0.46, "the_cell's_moment_μB": 0, "highest_filled_orbital": {"eV": 0.4, "percent_on_the_guest": 6}, "lowest_empty_orbital": {"eV": 6.19, "percent_on_the_guest": 1}}}}, "DD-RSH-CAM": {"moments_and_shares": "Hirshfeld's and Voronoi's, in our DFT code", "nearest_atoms_of_the_replaced_atom_Å": {"N": [1.89, 1.89, 1.89, 1.91]}, "by_charge": {"+2": {"nearest_atoms_Å": {"N": [2.27, 2.3, 2.3, 2.37]}, "guest_off_its_site_Å": 0.13, "largest_move_of_a_host_atom_Å": 0.49, "the_cell's_moment_μB": 3, "moment_on_the_guest_μB": 0.23, "highest_filled_orbital": {"eV": -0.05, "percent_on_the_guest": 6}, "lowest_empty_orbital": {"eV": 2.54, "percent_on_the_guest": 8}}, "+1": {"nearest_atoms_Å": {"N": [2.27, 2.29, 2.31, 2.35]}, "guest_off_its_site_Å": 0.15, "largest_move_of_a_host_atom_Å": 0.5, "the_cell's_moment_μB": 2, "moment_on_the_guest_μB": 0.16, "highest_filled_orbital": {"eV": 0.1, "percent_on_the_guest": 6}, "lowest_empty_orbital": {"eV": 2.76, "percent_on_the_guest": 9}}, "0": {"nearest_atoms_Å": {"N": [2.29, 2.29, 2.29, 2.36]}, "guest_off_its_site_Å": 0.15, "largest_move_of_a_host_atom_Å": 0.56, "the_cell's_moment_μB": 1, "moment_on_the_guest_μB": 0.08, "highest_filled_orbital": {"eV": 0.25, "percent_on_the_guest": 7}, "lowest_empty_orbital": {"eV": 3.16, "percent_on_the_guest": 9}}, "-1": {"nearest_atoms_Å": {"N": [2.29, 2.3, 2.3, 2.35]}, "guest_off_its_site_Å": 0.01, "largest_move_of_a_host_atom_Å": 0.46, "the_cell's_moment_μB": 0, "highest_filled_orbital": {"eV": 0.37, "percent_on_the_guest": 7}, "lowest_empty_orbital": {"eV": 7.03, "percent_on_the_guest": 2}}}}}, "structure": {"host": {"relaxed_in": "r²SCAN", "relaxed_by": "our DFT code", "cell": {"a": 10.019, "b": 6.231, "c": 7.364, "beta": 132.87}, "sites": [["Ga", "2a", 0, 0, 0], ["Al", "2a", 0.0854, 0, 0.6667], ["Al", "2a", 0.5012, 0, 0.0005], ["Al", "2a", 0.5827, 0, 0.666], ["Al", "4b", 0.2511, 0.2502, 0.5008], ["Al", "4b", 0.3348, 0.2494, 0.1681], ["N", "2a", 0.3109, 0, 0.0007], ["N", "2a", 0.3929, 0, 0.6667], ["N", "2a", 0.8052, 0, 1], ["N", "2a", 0.8928, 0, 0.6602], ["N", "4b", 0.0613, 0.2506, 0.5008], ["N", "4b", 0.1471, 0.2548, 0.1709]], "starting_structure": "an ordered model of a disordered alloy, made by putting other elements into a structure from the Materials Project or the Crystallography Open Database and relaxing it with the learned potential PET-OMat"}, "defect_in_r²SCAN": {"supercell_vectors_Å": [[-5.009, -6.231, -5.396], [5.009, -6.231, 5.396], [-5.01, -6.231, 5.398]], "the_16_nearest_atoms_from_the_guest_by_charge_Å": {"0": [["N", 0.7, 0.0, 2.17], ["N", 0.68, -1.82, -1.22], ["N", 0.68, 1.82, -1.22], ["N", -2.35, 0.0, -0.15], ["N", 3.04, 0.0, -0.2], ["Ga", 2.62, 0.0, 1.7], ["Al", -2.66, 0.0, 1.67], ["Al", -0.05, -1.65, 2.68], ["Al", -0.06, 1.65, 2.68], ["Al", -0.01, -3.16, -0.19], ["Al", -0.01, 3.16, -0.19], ["Al", 2.51, -1.61, -1.1], ["Al", 2.5, 1.61, -1.1], ["Al", -2.63, -1.57, -1.07], ["Al", -2.63, 1.57, -1.07], ["Al", -0.03, -1.6, -2.88]], "-1": [["N", 0.7, 0.0, 2.2], ["N", 0.78, -1.88, -1.09], ["N", 0.77, 1.88, -1.09], ["N", -2.36, 0.0, 0.01], ["N", 3.11, 0.0, -0.04], ["Ga", 2.56, 0.0, 1.86], ["Al", -2.59, -1.58, -0.9], ["Al", -2.59, 1.58, -0.91], ["Al", 0.05, -3.17, -0.03], ["Al", 0.06, 3.17, -0.03], ["Al", -2.59, 0.0, 1.84], ["Al", 2.58, -1.61, -0.94], ["Al", 2.58, 1.61, -0.94], ["Al", 0.04, 1.63, -2.74], ["Al", 0.04, -1.63, -2.73], ["Al", 0.03, -1.57, 2.8]]}}}, "notes": {"on all the methods": ["Charges from +3 to −1 were calculated, in a supercell of 64 atoms whose images lie 9.6 Å apart. There, at one mean-value k-point, away from Γ, VASP relaxed 117 defect structures with PBEsol, and then, with r²SCAN, the best at each charge that the defect held. A relaxation stops, often at its first step in the second functional, once it is predicted to gain under 4 meV more in the first or 8 meV in the second (16 after its first step), and that gain is counted. One that runs out of steps may have up to 50 meV left. The size correction (after Kumagai and Oba) uses a static permittivity of 8.0 to 9.3 by axis. Of the structures in PBEsol, 16 began from random distortions on the reported site, at charges of +2, +1, 0 and −1. Where PBEsol left other forms near the best there, the lowest few were relaxed in r²SCAN too. Last, two in PBEsol began from the best structure of a nearby charge. That stage found no clearly lower state that is counted. Each of three sites of Al had its own search through the charges. The numbers here are for the site Al3, on which the defect costs least in r²SCAN, to within 0.05 eV, at a charge of 0. Of the five sites that Al has, only three were calculated.", "The levels on the other sites are only for information, and are from r²SCAN's energies in the first supercell, counted from HSE06's valence-band top. On Al5 it costs 0.05 eV more in mid-gap, and has (0/−1) at 1.62 eV. On Al4 it costs 0.18 eV more in mid-gap, and has (0/−1) at 1.64 eV.", "Only the nearest neighbours are listed, so longer bonds may be left out.", "An element's sites are numbered in the order in which the structure lists them.", "Every value leaves out spin–orbit coupling, which in r²SCAN hardly changes the host's gap.", "The host was relaxed with its symmetry kept. On a coarser k-mesh that both codes took, VASP's gap with the supercell's PAW files differs from our DFT code's in HSE06 by −0.008 eV (−0.2%), and in DD-RSH-CAM by −0.045 eV (−0.7%). The conduction-band bottom is set by our DFT code's gap, so depths below it from VASP's cells would change by as much against VASP's own.", "DD-RSH-CAM's share of exact exchange comes from the electronic permittivity in r²SCAN, and wasn't made self-consistent. Fitted to the screening in the random-phase approximation on r²SCAN's bands, its inverse range is 1.44 Å⁻¹.", "The search can still miss a lower structure. In 91 settled defects of a random sample, twelve further random starting structures at each charge that they held lowered the least energy at some Fermi level by over 0.1 eV in 11, in r²SCAN's first supercell. The median of those falls was 0.4 eV (17% of the gap), and the largest 1.9 eV. Counting unstable charges too, 27 of 424 states fell by over 0.1 eV. This record's values include no such further random structures.", "To scale any error here, 0.1 eV is 1.9% of this crystal's gap in HSE06. The tests and other runs of ours that the methods' notes cite mostly used earlier builds of the programs."], "on r²SCAN": ["Aligned by the mean electrostatic potential, HSE06's valence-band top lies 0.63 eV below r²SCAN's, and its conduction-band bottom 0.11 eV above r²SCAN's, whose gap is 4.48 eV with the supercell's settings. Unless it is said below, a deep level stays put while those edges move, so its depth changes by that edge's shift.", "With r²SCAN, VASP also relaxed the states that are stable or nearly so in a larger supercell, of 128 atoms whose images lie 11.8 Å apart, and corrected them likewise. That changed their energies by −0.02 eV at 0, +0.05 eV at 0 with the hole trapped and +0.14 eV at −1. The results include those changes, while the structures and the relaxation that follows a capture are the first cell's. Any other charge takes the change of the nearest one that was repeated without a trapped carrier. Counting from the valence-band top, the first cell alone gave (0/−1) at 1.61 eV. A still larger cell might move the formation energy by up to as much again, either way.", "At the level (0/−1) the hole is localised on a single N (one with 2 Al, 1 Ga and 1 Sr neighbours). Its energy is taken from the orbital that it empties, in the distorted cell with that orbital filled, since r²SCAN would spread it out, and moves with the valence-band top from r²SCAN to HSE06. It isn't known whether the defect can turn positive, since no starting structure put a second hole into the first one's distortion.", "At a charge of −1, it has 4 N at 2.31 to 2.36 Å, where Al had 4 N at 1.89 Å. At a charge of 0 the defect has the localised hole. 61% of its orbital is on one N, with 16% on one Sr nearby. The N's 2 bonds to Al, of 1.81 Å, lengthen by 0.07 Å, its bond to Ga, of 1.89 Å, lengthens by 0.09 Å, and its bond to Sr, of 2.31 Å, shortens by 0.03 Å.", "These energies put the crystal 2 meV per atom above its competing phases of other formulas, which is within the functional's error, so it is taken as level with them, which narrows the chemical potentials' range or fixes them.", "At a charge of 0 the defect can capture an electron from the conduction-band bottom, which frees 3.53 eV. The atoms then move, by 2.1 amu^½ Å in mass-weighted distance, and give 0.73 eV to phonons, so the emission peaks at 2.80 eV. Of that relaxation, 0.25 eV is the correction for the cell's size, mostly for the ions' polarisation beyond it. The motion and its forces are only those within the cell. By the forces that set off that motion, the phonons' mean energy is 69 meV, and so the Huang–Rhys factor is 11. That makes the band 0.53 eV wide at half its height in the cold, and 0.57 eV at 300 K. The two states' parabolas cross 2.7 eV up, which is the classical barrier to capture without light. Any error in HSE06's gap passes into these energies. Stiff modes rule the phonons' mean energy, so the Huang–Rhys factor is a lower bound. In our tests of an earlier version of this method in GaN, emission peaks were 0.15 to 0.9 eV too low, or 4 to 26% of its gap.", "At a charge of +3 at least one starting structure didn't settle, or moved atoms too far out for this cell, and is left out. At a charge of +1, r²SCAN's own state would be stable. It is left out, since this method can't put a further hole's energy on the same footing as the trapped first one's, so the defect may well turn positive.", "These further numbers aren't settled. States at a charge of +2 and +1 aren't counted, since this method can't put a further, loosely held hole on the same footing as the trapped first one. If they are counted, then by r²SCAN's own states, at +3, +2, +1, 0 and −1, without the trapped one, (+2/+1) lies 0.28 eV above the valence-band top, and (+1/0) lies 0.90 eV above the valence-band top.", "N₂ is taken as no richer than at 1000 K and 1 bar, and all else is at 0 K.", "The supercell's shape and volume were held, and the strain around this Sr reaches its images, so the formation energies may be too high or too low.", "HSE06 often makes so wide a gap too narrow, by a few tenths of an eV or, in the widest, by over 2 eV, so levels may lie further from one edge or both than is given, and one just inside the true gap may be missed. The edges' error also passes into the formation energies of charged states, and of those with a shallow or localised carrier.", "The chemical potentials rest on energies at 0 K in r²SCAN, by our DFT code, of the elements, the host and any competing phases, each relaxed within its symmetry and searched for lower magnetic states in small cells. Those phases were picked from lists of known and predicted crystals by earlier calculations and learned potentials' estimates, so one may have been missed. Unmeasured cells that seem to be only the host with a little of the guest weren't counted."], "on HSE06": ["Our DFT code then relaxed the perfect cell and six of the defect's structures in HSE06, on the same lattice. The perfect cell's atoms moved by up to 0.01 Å, which gained 0.01 eV, and the defect's structures were given the same moves beforehand. The valence-band top and the gap of 5.23 eV are HSE06's by our DFT code for the crystal's own cell, whose atoms were relaxed likewise, but on a k-mesh and with its symmetry kept. That hardly changed the gap.", "At each structure's end our DFT code searched for a lower electronic state, with the net spin free. The atoms were held in that search, so it can miss a state that is lower only once they have moved. For the states that count it found none more than 0.03 eV lower.", "With r²SCAN, VASP also relaxed the states that are stable or nearly so in a larger supercell, of 128 atoms whose images lie 11.8 Å apart, and corrected them likewise. That changed their energies by +0.05 eV at 0 and +0.14 eV at −1. HSE06 wasn't run in that cell, and its energies at those charges are given the same changes. Any other charge takes the change of the nearest one that was repeated without a trapped carrier. Where its own hole is spread and not trapped, that state takes the change of the one without it.", "As the Fermi level rises through the gap, the defect's charge goes from +2 to +1, then 0, then −1. (+2/+1) lies 0.06 eV above the valence-band top and 5.17 eV below the conduction-band bottom. (+1/0) lies 0.70 eV above the valence-band top and 4.53 eV below the conduction-band bottom. (0/−1) lies 1.33 eV above the valence-band top and 3.90 eV below the conduction-band bottom.", "Counting from the valence-band top, the study from r²SCAN's energies, in the same gap, has (0/−1) at 1.70 eV. That study's energy at a charge of 0 isn't plain r²SCAN's, whose self-interaction tends to spread a carrier. The trapped hole's energy is taken from its orbital, as calculated in the same structure without that carrier.", "At a charge of −1, it has 4 N at 2.29 to 2.35 Å, where Al had 4 N at 1.90 Å. At a charge of 0, with one unpaired electron and 67% of the atoms' spin on one N, it has 4 N at 2.29 to 2.35 Å, where Al had 4 N at 1.90 Å. At a charge of +1, with two unpaired electrons and 66% of the atoms' spin on two N, it has 4 N at 2.28 to 2.35 Å, where Al had 4 N at 1.90 Å. At a charge of +2, with three unpaired electrons and 65% of the atoms' spin on three N, it has 4 N at 2.26 to 2.37 Å, where Al had 4 N at 1.90 Å.", "The defect's own relaxation in HSE06 gained 0.08 eV at +3, 0.18 eV at +2, 0.17 eV at +1, 0.23 eV at 0 and 0.02 eV at −1. With self-interaction taken out, the study in r²SCAN traps a hole 1.70 eV from the valence-band top, at a charge of 0. Methods can differ by half an eV or more on such a carrier, even on one structure.", "At a charge of 0 the defect can capture an electron from the conduction-band bottom, which frees 3.90 eV. Of that relaxation, 0.21 eV is the correction for the cell's size, mostly for the ions' polarisation beyond it. The motion and its forces are only those within the cell. By the forces that set off that motion, the phonons' mean energy is 68 meV, and so the Huang–Rhys factor is 12. That makes the band 0.56 eV wide at half its height in the cold, and 0.60 eV at 300 K. The two states' parabolas cross 2.9 eV up, which is the classical barrier to capture without light. Any error in HSE06's gap passes into these energies. Stiff modes rule the phonons' mean energy, so the Huang–Rhys factor is a lower bound. This hybrid's light, as it's calculated here, wasn't checked against measurement.", "At a charge of +3 at least one starting structure didn't settle, or moved atoms too far out for this cell, and is left out. That near the valence-band top, and at so high a charge, (+2/+1) may not lie in the gap at all, given the error of the correction for the cell's size.", "No starting structure put a second hole into the first one's distortion, so a state with two may lie lower than any here, which would deepen its level or add one.", "HSE06 often makes so wide a gap too narrow, by a few tenths of an eV or, in the widest, by over 2 eV, so levels may lie further from one edge or both than is given, and one just inside the true gap may be missed.", "The search can miss holes that are trapped on separate anions, and the hybrid was given a further start for them only where its notes say so, on one choice of atoms. So a state with several holes may lie lower than any here, by some tenths of an eV or more, which would move or add levels on the valence band's side."], "on DD-RSH-CAM": ["Our DFT code then relaxed the perfect cell and six of the defect's structures in DD-RSH-CAM, on the same lattice. The perfect cell's atoms moved by up to 0.01 Å, which gained 0.00 eV, and the defect's structures were given the same moves beforehand. The valence-band top and the gap of 5.99 eV are DD-RSH-CAM's by our DFT code for the crystal's own cell, whose atoms were relaxed likewise, but on a k-mesh and with its symmetry kept. That hardly changed the gap. DD-RSH-CAM's share of exact exchange falls from 100% at short range to 23% at long range, which is the inverse of the crystal's electronic permittivity, and is half way between at 0.3 Å.", "At each structure's end our DFT code searched for a lower electronic state, with the net spin free. The atoms were held in that search, so it can miss a state that is lower only once they have moved. For the states that count it found none more than 0.03 eV lower.", "With r²SCAN, VASP also relaxed the states that are stable or nearly so in a larger supercell, of 128 atoms whose images lie 11.8 Å apart, and corrected them likewise. That changed their energies by +0.05 eV at 0 and +0.14 eV at −1. DD-RSH-CAM wasn't run in that cell, and its energies at those charges are given the same changes. Any other charge takes the change of the nearest one that was repeated without a trapped carrier. Where its own hole is spread and not trapped, that state takes the change of the one without it.", "As the Fermi level rises through the gap, the defect's charge goes from +2 to +1, then 0, then −1. (+2/+1) lies 0.68 eV above the valence-band top and 5.31 eV below the conduction-band bottom. (+1/0) lies 1.35 eV above the valence-band top and 4.64 eV below the conduction-band bottom. (0/−1) lies 1.98 eV above the valence-band top and 4.00 eV below the conduction-band bottom.", "Counting from the valence-band top, the study from r²SCAN's energies, in HSE06's gap of 5.2 eV, has (0/−1) at 1.70 eV. That puts (0/−1) 3.53 eV below HSE06's conduction-band bottom. That study's energy at a charge of 0 isn't plain r²SCAN's, whose self-interaction tends to spread a carrier. The trapped hole's energy is taken from its orbital, as calculated in the same structure without that carrier.", "At a charge of −1, it has 4 N at 2.29 to 2.35 Å, where Al had 4 N at 1.90 Å. At a charge of 0, with one unpaired electron and 70% of the atoms' spin on one N, it has 4 N at 2.29 to 2.36 Å, where Al had 4 N at 1.90 Å. At a charge of +1, with two unpaired electrons and 70% of the atoms' spin on two N, it has 4 N at 2.27 to 2.35 Å, where Al had 4 N at 1.90 Å. At a charge of +2, with three unpaired electrons and 69% of the atoms' spin on three N, it has 4 N at 2.27 to 2.37 Å, where Al had 4 N at 1.90 Å.", "The defect's own relaxation in DD-RSH-CAM gained 0.14 eV at +3, 0.32 eV at +2, 0.32 eV at +1, 0.02 eV at 0 and 0.02 eV at −1. With self-interaction taken out, the study in r²SCAN traps a hole 1.70 eV from the valence-band top, at a charge of 0. Methods can differ by half an eV or more on such a carrier, even on one structure.", "At a charge of 0 the defect can capture an electron from the conduction-band bottom, which frees 4.00 eV. The atoms then move, by 2.1 amu^½ Å in mass-weighted distance, and give 0.83 eV to phonons, so the emission peaks at 3.18 eV. Of that relaxation, 0.22 eV is the correction for the cell's size, mostly for the ions' polarisation beyond it. The motion and its forces are only those within the cell. By the forces that set off that motion, the phonons' mean energy is 69 meV, and so the Huang–Rhys factor is 12. That makes the band 0.56 eV wide at half its height in the cold, and 0.60 eV at 300 K. The two states' parabolas cross 3.1 eV up, which is the classical barrier to capture without light. Any error in DD-RSH-CAM's gap passes into these energies. Stiff modes rule the phonons' mean energy, so the Huang–Rhys factor is a lower bound. This hybrid's light, as it's calculated here, wasn't checked against measurement.", "At a charge of +3 at least one starting structure didn't settle, or moved atoms too far out for this cell, and is left out.", "No starting structure put a second hole into the first one's distortion, so a state with two may lie lower than any here, which would deepen its level or add one.", "The search can miss holes that are trapped on separate anions, and the hybrid was given a further start for them only where its notes say so, on one choice of atoms. So a state with several holes may lie lower than any here, by some tenths of an eV or more, which would move or add levels on the valence band's side."]}, "run_times": ["HSE06 single point, with a search for lower states, in our DFT code, 2 runs (64 atoms): 56 to 99 s each on 8 vCPUs (AMD EPYC, Intel Xeon).", "HSE06 relaxation, with a search for lower states, in our DFT code, 7 runs (64 atoms): 53 to 1,153 s each on 8 vCPUs (AMD EPYC, Intel Xeon).", "HSE06 band edges of the host in our DFT code (16 atoms): 16 s on 16 vCPUs (AMD EPYC).", "HSE06 relaxation of the host's own cell in our DFT code (16 atoms): 155 s on 8 vCPUs (Intel Xeon).", "HSE06 band edges of the host in our DFT code (16 atoms): 84 s on 8 vCPUs (Intel Xeon).", "DD-RSH-CAM single point, with a search for lower states, in our DFT code, 2 runs (64 atoms): 124 to 132 s each on 8 vCPUs (AMD EPYC, Intel Xeon).", "DD-RSH-CAM relaxation, with a search for lower states, in our DFT code, 7 runs (64 atoms): 70 to 1,395 s each on 8 vCPUs (AMD EPYC, Intel Xeon).", "DD-RSH-CAM band edges of the host in our DFT code (16 atoms): 28 s on 16 vCPUs (AMD EPYC).", "DD-RSH-CAM relaxation of the host's own cell in our DFT code (16 atoms): 94 s on 8 vCPUs (AMD EPYC).", "DD-RSH-CAM band edges of the host in our DFT code (16 atoms): 79 s on 8 vCPUs (AMD EPYC).", "HSE06 single point of a reference in our DFT code, 2 runs (1 atoms): 12 to 29 s each on 8 vCPUs (AMD EPYC).", "r²SCAN single point, with a search for lower states, in our DFT code, 3 runs (64 atoms): 20 to 71 s each on 8 vCPUs (AMD EPYC, Intel Xeon).", "r²SCAN single point of a reference in our DFT code, 2 runs (1 atoms): 3 to 7 s each on 8 vCPUs (AMD EPYC)."]}